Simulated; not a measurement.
{"formula": "PbNiUO6", "space_group": "P312", "property": "relaxed structure and formation energy", "method": {"name": "r²SCAN+U (U = 2.4 eV on Ni and 1 eV on uranium)", "program": "dft", "known_error": "On oxides and halides of Ce and uranium in our tests, it missed measured formation enthalpies by 0.04 eV per atom on average."}, "notes": ["A learned potential took the relaxation's first steps, and DFT finished it. No distortion of lower symmetry was looked for, except any that an order of spins or orbitals brings, so the crystal may be unstable against one.", "The values with spin–orbit coupling rest on a further run, with no atom moved and the spins started along c. All the others leave it out. Without spin–orbit coupling, the formation energy of a compound of Pb or Bi is probably too low.", "The hull is built from a list of measured and predicted phases of these elements, in the same method. Most of those were relaxed by a learned potential and then loosely by DFT, which in a few left the potential's cell as it was.", "The energies of the metals with a U, and of O₂, F₂ and Cl₂, each have a shift that is fitted to measured formation enthalpies.", "Our list of phases has no other structure of this formula, so none was compared.", "Uranium has no stable isotope, so this crystal is radioactive.", "Its gap is called direct or indirect in the zone of the magnetic cell, which is twice as large as the crystal's primitive cell and folds its bands.", "The formation energy isn't corrected for spin–orbit coupling.", "In our tests on oxides of divalent Mn or Ni, the gap in r²SCAN with a U was mostly too narrow, by up to 1.8 eV.", "With spin–orbit coupling a gap in r²SCAN+U is usually too narrow, so it needn't be nearer the real one than the gap without.", "r²SCAN+U can choose the wrong magnetic order, or give one to a crystal that really has none."], "values": {"formation_energy_eV_per_atom": -1.99, "energy_above_hull_meV_per_atom": 57, "band_gap_eV": 1.49, "gap_is_direct": false, "least_direct_gap_eV": 1.58, "density_g_per_cm3": 8.64, "volume_Å3_per_atom": 12.81, "magnetic_order": "antiferromagnetic", "kind_of_order_is_decided_in_this_method": true, "net_moment_μB_per_formula_unit": 0.0, "band_gap_with_spin_orbit_eV": 1.36, "dimensions_of_bonding": 3, "is_polar": false, "nearest_neighbours_Å": {"Ni–O": 2.07, "U–O": 2.08, "Pb–O": 2.19}, "neighbours": {"Pb": "6 O at 2.19 Å [PbO₆ octahedron]", "Ni": "6 O at 2.07 Å [NiO₆ octahedron, angles 86 to 93°]", "U": "6 O at 2.08 Å [UO₆ octahedron, angles 85 to 93°]", "O": "1 Ni at 2.07 Å, 1 U at 2.08 Å and 1 Pb at 2.19 Å"}, "shortest_distances_of_other_pairs_Å": {"Ni–U": 3.05, "Pb–Ni": 3.87, "Pb–U": 3.87}, "lowest_mixture_of_other_formulas": [{"formula": "NiU3O10", "space_group": "P-1", "share_of_atoms": 0.518, "formation_energy_eV_per_atom": -2.898, "structure_is_from": "OQMD"}, {"formula": "PbNiO3", "space_group": "R3c", "share_of_atoms": 0.37, "formation_energy_eV_per_atom": -1.15, "structure_is_from": "the Materials Project"}, {"formula": "PbO2", "space_group": "P4_2/mnm", "share_of_atoms": 0.111, "formation_energy_eV_per_atom": -1.063, "structure_is_from": "the Materials Project"}], "energy_above_that_mixture_meV_per_atom": 57}, "structure": {"cell": {"a": 5.28, "c": 4.776}, "sites": [["Pb", "1a", 0, 0, 0], ["Ni", "1d", "1/3", "2/3", 0.5], ["U", "1f", "2/3", "1/3", 0.5], ["O", "6l", 0.3397, -0.001, 0.7361]], "relaxed_in": "r²SCAN+U (U = 2.4 eV on Ni and 1 eV on uranium)", "before_relaxation": {"source": "a calculated one from the Alexandria database", "space_group": "P312", "cell": {"a": 5.343, "c": 4.83}, "sites": [["Pb", "1a", 0, 0, 0], ["Ni", "1d", "1/3", "2/3", 0.5], ["U", "1f", "2/3", "1/3", 0.5], ["O", "6l", 0.3423, 0.0013, 0.7337]]}}, "notes_on_the_results": {"notes": ["Through its 6 O, Pb shares corners with 6 Ni and 6 U. Through its 6 O, Ni shares edges with 3 U, and corners with 6 Pb. Through its 6 O, U shares edges with 3 Ni, and corners with 6 Pb.", "The formation energy is relative to fcc Pb, Ni's fitted energy, uranium's fitted energy and O₂'s fitted energy.", "Occupations of the d and f shells' natural orbitals, out of 1 for each spin, with U = 2.4 eV on Ni and 1 eV on uranium: Ni, majority 0.99 × 5 and minority 0.99 × 3, 0.16 × 2; U, 0.29, 0.28 × 2, 0.14 × 2, 0.13, 0.01 in both spins."]}, "run_times": {"relaxation_and_ground_state": ["The learned potential PET-OMat, first guess at the structure, which DFT may not use (9 atoms): 8 s on 4 vCPUs (Intel Xeon).", "r²SCAN+U single point, 7 runs: from 10 s (9 atoms, 4×4×4 k-mesh, light settings) to 76 s (9 atoms, 392 k-points, spin-polarised) on 4 vCPUs, summing to 3.0 min.", "r²SCAN+U single point, 2 runs (spin-polarised): 18 s (36 atoms, 16 k-points, light settings) and 25 s (18 atoms, 196 k-points) on 16 vCPUs (Intel Xeon).", "r²SCAN+U relaxation (9 atoms, 96 k-points, spin-polarised, 4 steps): 60 s on 4 vCPUs (Intel Xeon).", "r²SCAN+U single point with band energies, 3 runs (18 atoms, 196 k-points, spin-polarised): from 12 s (bands at 12 k-points) to 45 s (bands at 27 k-points) on 16 vCPUs, summing to 94 s.", "r²SCAN+U single point with band energies (18 atoms, 32 k-points, bands at 10 k-points, spin-polarised): 42 s on 4 vCPUs (Intel Xeon).", "r²SCAN+U+SOC single point with band energies, 2 runs (18 atoms, 32 k-points): 1.9 min (bands at 10 k-points) and 8.0 min (with a search for the band edges over many further k-points) on 16 vCPUs (Intel Xeon).", "Together these used 3.6 vCPU-hours."]}}